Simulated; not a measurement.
{"formula": "NaAgPbBr4", "space_group": "Imma", "property": "phonon spectrum", "method": {"name": "harmonic phonons by finite displacements in r²SCAN+rVV10", "program": "The DFT code for the forces and phonopy 4.13 for the interpolation, with our own scripts for the force constants and sums", "known_error": "In our tests of r²SCAN on insulators without moments, the highest optical frequency at Γ, without any longitudinal shift, was typically 1.3% from the measured one (91 crystals) and the entropy at 298 K 1.2% (62), with nine in ten within about 6 and 4%, but one soft polar mode was 30% too low."}, "notes": ["The force constants are from frozen waves at 5 distinct wavevectors, on a superlattice that is at least 16 Å across.", "The LO–TO splitting is from Born charges and ε∞ found by perturbation theory with r²SCAN.", "The optical frequencies at Γ are without the shift of the longitudinal modes.", "The sums over the modes are given whether or not the crystal survives to each temperature, and leave out anharmonicity and thermal expansion.", "An instability between the calculated wavevectors could be missed, as could a weak one to a uniform strain.", "The Debye temperature is that of a Debye spectrum with the same mean frequency, and can lie far from the usual one, which rests on the sound waves.", "The dispersion's lines are in the reciprocal axes of the conventional cell, and run from Γ up to the wave that doubles the primitive cell. A point with * is interpolated, which is least sure for the lowest branches, and can make a real mode imaginary. At ζ = 0 the longitudinal modes have their shift for that direction.", "Wavevectors q are in the reciprocal axes of the conventional cell.", "The vibrations are calculated without spin–orbit coupling, which can shift them with such heavy atoms.", "The remaining notes are on the crystal's structure and ground state.", "r²SCAN+rVV10 puts Cu's and Ag's filled d levels too high, so such a compound's gap is typically 1 to 2 eV too narrow, and can close.", "With spin–orbit coupling a gap in r²SCAN+rVV10 is usually too narrow, so it needn't be nearer the real one than the gap without."], "structure": {"cell": {"a": 8.383, "b": 8.813, "c": 11.844}, "sites": [["Na", "4c", 0.25, 0.25, 0.25], ["Ag", "4e", 0, 0.25, 0.6526], ["Pb", "4a", 0, 0, 0], ["Br", "8h", 0, 0.0207, 0.2532], ["Br", "8i", 0.2496, 0.25, -0.0004]], "relaxed_in": "r²SCAN+rVV10", "starting_structure": "a calculated one from the Alexandria database"}, "values": {"has_imaginary_modes": false, "highest_frequency_cm-1": 196, "optical_frequencies_at_gamma_cm-1": [17, 23, 26, 28, 31, 33, 40, 43, 48, 48, 57, 64, 67, 70, 73, 81, 90, 92, 92, 96, 96, 100, 103, 104, 112, 116, 116, 120, 130, 131, 145, 150, 152, 157, 157, 157, 169, 176, 190], "highest_longitudinal_frequency_at_gamma_cm-1": 196, "frequencies_at_zone_boundary_cm-1": {"q = (1/2, 0, 1/2)": [12, 15, 17, 24, 29, 31, 32, 32, 35, 41, 46, 54, 61, 63, 64, 68, 69, 72, 74, 80, 91, 92, 96, 101, 101, 103, 107, 109, 114, 124, 131, 132, 133, 145, 146, 151, 151, 163, 166, 167, 184, 185], "q = (0, 1/2, 1/2)": [14, 15, 18, 20, 21, 31, 35, 40, 41, 42, 47, 51, 56, 57, 65, 77, 78, 78, 81, 85, 87, 91, 93, 93, 101, 109, 111, 114, 118, 118, 118, 129, 130, 141, 150, 153, 158, 161, 164, 168, 184, 190], "q = (0, 0, 1)": [17, 19, 23, 27, 28, 35, 36, 39, 40, 40, 46, 51, 56, 56, 59, 69, 72, 72, 72, 81, 82, 95, 97, 98, 104, 106, 112, 114, 116, 121, 129, 130, 142, 148, 148, 151, 152, 157, 163, 168, 174, 188], "q = (1/2, 1/2, 0)": [18, 18, 21, 21, 34, 34, 40, 40, 44, 44, 47, 47, 63, 63, 64, 64, 79, 79, 84, 84, 87, 87, 95, 95, 103, 103, 109, 109, 118, 118, 124, 124, 134, 134, 153, 153, 163, 163, 170, 170, 178, 178]}, "dispersion_cm-1": {"(ζ, 0, 0)": {"ζ = 0": [0, 0, 0, 17, 23, 27, 28, 33, 36, 40, 43, 47, 48, 57, 64, 67, 70, 73, 81, 90, 92, 93, 96, 96, 100, 103, 104, 116, 116, 120, 128, 130, 131, 145, 150, 157, 157, 157, 159, 176, 184, 190], "ζ = 1/2*": [13, 21, 24, 26, 27, 32, 33, 35, 35, 37, 45, 49, 61, 62, 65, 66, 69, 72, 76, 78, 92, 93, 96, 100, 101, 104, 104, 109, 114, 126, 128, 132, 137, 143, 146, 151, 152, 162, 166, 167, 183, 186], "ζ = 1": [17, 19, 23, 27, 28, 35, 36, 39, 40, 40, 46, 51, 56, 56, 59, 69, 72, 72, 72, 81, 82, 95, 97, 98, 104, 106, 112, 114, 116, 121, 129, 130, 142, 148, 148, 151, 152, 157, 163, 168, 174, 188]}, "(0, ζ, 0)": {"ζ = 0": [0, 0, 0, 17, 23, 26, 28, 31, 33, 40, 43, 47, 48, 57, 64, 67, 70, 81, 90, 92, 92, 96, 96, 98, 103, 104, 112, 115, 116, 116, 120, 130, 131, 146, 150, 152, 157, 157, 157, 169, 190, 196], "ζ = 1/2*": [16, 16, 22, 24, 25, 35, 35, 36, 40, 43, 44, 46, 55, 58, 65, 76, 78, 79, 80, 85, 88, 91, 93, 99, 99, 105, 113, 113, 115, 118, 122, 126, 135, 136, 150, 153, 157, 163, 165, 168, 184, 188], "ζ = 1": [17, 19, 23, 27, 28, 35, 36, 39, 40, 40, 46, 51, 56, 56, 59, 69, 72, 72, 72, 81, 82, 95, 97, 98, 104, 106, 112, 114, 116, 121, 129, 130, 142, 148, 148, 151, 152, 157, 163, 168, 174, 188]}, "(0, 0, ζ)": {"ζ = 0": [0, 0, 0, 17, 23, 26, 31, 31, 33, 40, 43, 47, 48, 57, 64, 67, 70, 73, 81, 90, 92, 96, 96, 97, 100, 104, 112, 115, 116, 120, 121, 131, 137, 145, 150, 152, 157, 157, 169, 176, 177, 191], "ζ = 1/2*": [13, 17, 21, 22, 24, 28, 33, 34, 37, 37, 46, 47, 52, 57, 62, 68, 71, 73, 78, 85, 88, 95, 95, 97, 105, 110, 113, 114, 115, 119, 122, 132, 137, 146, 149, 150, 156, 158, 169, 172, 175, 189], "ζ = 1": [17, 19, 23, 27, 28, 35, 36, 39, 40, 40, 46, 51, 56, 56, 59, 69, 72, 72, 72, 81, 82, 95, 97, 98, 104, 106, 112, 114, 116, 121, 129, 130, 142, 148, 148, 151, 152, 157, 163, 168, 174, 188]}}, "density_of_states": {"bin_width_cm-1": 10, "percent_of_modes": [0, 5, 6, 10, 7, 4, 6, 6, 7, 7, 7, 6, 5, 5, 2, 6, 5, 2, 4, 0]}, "mean_frequency_cm-1": 91, "mean_frequency_by_element_cm-1": {"Na": 151, "Ag": 66, "Pb": 61, "Br": 90}, "debye_temperature_of_the_mean_frequency_K": 175, "widest_gap_cm-1": 0, "zero_point_energy_meV_per_atom": 17.0, "vibrational_free_energy_meV_per_atom": {"50 K": 14, "100 K": 4, "200 K": -31, "298 K": -78, "600 K": -266, "1000 K": -575}, "vibrational_entropy_J_per_K_mol_atoms": {"50 K": 12.5, "100 K": 25.1, "200 K": 40.9, "298 K": 50.5, "600 K": 67.8, "1000 K": 80.5}, "isochoric_heat_capacity_J_per_K_mol_atoms": {"50 K": 14.8, "100 K": 21.1, "200 K": 23.8, "298 K": 24.4, "600 K": 24.8, "1000 K": 24.9}, "isochoric_specific_heat_at_298_K_J_per_g_K": 0.26, "mean_on_site_force_constant_N_per_m": {"Na": 33, "Ag": 41, "Pb": 65, "Br": 46}, "rms_displacement_along_one_axis_at_298_K_Å": {"Na": 0.212, "Ag": 0.232, "Pb": 0.202, "Br": 0.201}, "rms_displacement_along_one_axis_at_0_K_Å": {"Na": 0.078, "Ag": 0.06, "Pb": 0.047, "Br": 0.058}, "rms_displacement_by_axis_at_298_K_Å": {"Na": {"a": 0.202, "b": 0.214, "c": 0.218}, "Ag": {"a": 0.255, "b": 0.187, "c": 0.247}, "Pb": {"a": 0.232, "b": 0.172, "c": 0.197}, "Br": {"a": 0.2, "b": 0.2, "c": 0.204}}}, "ground_state": {"method": "r²SCAN+rVV10", "program": "dft", "energy_above_hull_meV_per_atom": 42, "magnetic_order": "none"}, "notes_on_the_results": {"notes": ["The zone's boundary is listed only where a wave doubles the cell. The softest mode there has 51% of its kinetic energy on Pb and 48% on Br.", "The spectrum has no gap wider than 6 cm⁻¹."]}, "run_times": {"this_property": ["r²SCAN+rVV10 single point (14 atoms, 4×4×4 k-mesh): 33 s on 4 vCPUs (Intel Xeon).", "r²SCAN+rVV10 single point, 64 runs: from 12 s (14 atoms, 4×4×4 k-mesh) to 68 s (28 atoms, 32 k-points) on 16 vCPUs (Intel Xeon), summing to 34 min.", "r²SCAN DFPT permittivity and Born charges with their ground state (14 atoms, 3×3×3 k-mesh, further k-points of its own for the field's response): 25 s on 16 vCPUs (Intel Xeon).", "phonopy, phonon spectrum and thermal properties from given force constants (14 atoms): 3 s on 4 vCPUs (AMD EPYC).", "phonopy, phonon density of states from given force constants (14 atoms): 2 s on 4 vCPUs (AMD EPYC).", "phonopy, phonon dispersion from given force constants (14 atoms): 2 s on 4 vCPUs (AMD EPYC).", "Together these used 9.3 vCPU-hours."]}}